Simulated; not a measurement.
{"formula": "Rb2U2SnTe6", "space_group": "C2/m", "property": "orbital make-up of the electronic states", "method": {"name": "r²SCAN+rVV10, with Löwdin's projections of the states", "program": "our DFT code", "known_error": "In our tests on 61 crystals, our DFT code and VASP agreed within 0.05 eV on a centre and 1 point on a share nine times in ten, but another choice of orbitals often changes a share by 10 to 60% of itself, and typically moves a centre by 0.1 eV, or by 0.3 for an early metal's d and 0.7 for a metal's p."}, "notes": ["Our DFT code projects the states on free atoms' orbitals, made orthogonal by Löwdin's method, and our own script averages over energy, so counts and shares are approximate.", "A shell's centre is the mean energy of the middle 80% of its filled states, over all its element's atoms, and its marks are the means around their 10% and 90% points. Its count includes its share of the bonds, so a formally empty shell has one too.", "Energies are from the valence-band top, and states are counted down to −12 eV, or −17 for Rb 4p, U 6d, Sn 5s, Sn 5p, Te 5s and Te 5p. A shell may have gaps between its marks, so its centre is a mean and needn't be a level. Weight in a distant band can pull a mark far out, and the centre too.", "In reality the 5f states of U are much changed by spin–orbit coupling and by correlation, which are left out, so their figures are only a rough guide.", "The shares of the highest filled and the lowest empty state are means over any states that are degenerate with them. Those within 0.3 eV can differ, since a flatter band nearby can outweigh that state.", "The rest of the states lies in shells that aren't named, such as most elements' outer s, or in no orbital, as between the atoms. Most metals' empty p shells aren't projected on, so their neighbours' counts and shares take in part of that weight.", "The d shell of U is wide enough to take in part of the neighbours' states, so its weight in the filled states can be too high.", "These states are calculated without spin–orbit coupling, which would split Rb 4p, Sn 5p and Te 5p.", "The remaining notes are on the crystal's structure and ground state.", "A partly filled 5f shell has several states in r²SCAN, and a calculation can end in one that is up to 0.1 eV per atom above the lowest, with another gap and another ranking of the magnetic orders.", "The ground state's moments on uranium are the spins alone, without the orbital moments that spin–orbit coupling brings. The real moments on uranium, and their order, may be quite different, or they may vanish.", "r²SCAN+rVV10 can choose the wrong magnetic order, or give one to a crystal that really has none."], "caution": "The crystal's structure or ground state is in some doubt; see the notes after the results.", "structure": {"cell": {"a": 7.754, "b": 13.522, "c": 8.876, "beta": 106.3}, "sites": [["Rb", "4g", 0, 0.1619, 0], ["U", "4h", 0, 0.3326, 0.5], ["Sn", "2c", 0, 0, 0.5], ["Te", "4i", 0.2836, 0, 0.2977], ["Te", "8j", 0.2379, 0.1707, 0.7002]], "relaxed_in": "r²SCAN+rVV10", "starting_structure": "a calculated one from the Alexandria database"}, "values": {"filled_shells": {"Rb 4p": {"electrons_per_atom": 6.0, "centre_eV": -11.53, "lower_mark_eV": -11.7, "upper_mark_eV": -11.1}, "U 6d": {"electrons_per_atom": 2.4, "centre_eV": null, "lower_mark_eV": null, "upper_mark_eV": -1.1}, "U 5f": {"electrons_per_atom": 2.9, "centre_eV": -0.6, "lower_mark_eV": -1.7, "upper_mark_eV": 0.0}, "Sn 5s": {"electrons_per_atom": 1.9, "centre_eV": -5.45, "lower_mark_eV": -8.6, "upper_mark_eV": -0.5}, "Sn 5p": {"electrons_per_atom": 1.8, "centre_eV": null, "lower_mark_eV": null, "upper_mark_eV": -1.8}, "Te 5s": {"electrons_per_atom": 1.7, "centre_eV": -10.44, "lower_mark_eV": -11.1, "upper_mark_eV": -9.1}, "Te 5p": {"electrons_per_atom": 4.5, "centre_eV": -1.99, "lower_mark_eV": -3.2, "upper_mark_eV": -1.0}}, "shares_within_0.3_eV_of_the_valence_band_top_percent": {"U 5f": 82, "Te 5p": 10, "U 6d": 5, "Sn 5s": 1, "Te 5s": 1, "the rest": 1}, "shares_within_0.3_eV_of_the_conduction_band_bottom_percent": {"U 5f": 60, "Te 5p": 31, "U 6d": 4, "Sn 5s": 1, "Te 5s": 1, "the rest": 2}, "shares_of_the_highest_filled_state_percent": {"U 5f": 80, "Te 5p": 11, "U 6d": 6, "Te 5s": 1, "the rest": 1}, "shares_of_the_lowest_empty_state_percent": {"U 5f": 67, "Te 5p": 25, "U 6d": 4, "Sn 5p": 1, "Te 5s": 1, "the rest": 2}}, "ground_state": {"method": "r²SCAN+rVV10", "program": "our DFT code", "energy_above_hull_meV_per_atom": 25, "magnetic_order": "antiferromagnetic"}, "notes_on_the_results": {"notes": ["Part of U 6d lies far down, among the s bands, which pull its lower mark down to −10.5 eV, and can pull its centre too, which comes out at −3.21 eV, so neither is given as a value.", "Part of Sn 5p lies far down, among the s bands, which pull its lower mark down to −9.8 eV, and can pull its centre too, which comes out at −3.48 eV, so neither is given as a value.", "The highest energy at which Rb 4p holds most of the states is −11.42 eV, and the next band begins 0.05 eV above that.", "The remaining notes are on the crystal's structure and ground state.", "The ground state's band edges weren't searched for again with spin–orbit coupling, so its gap with that may be too wide.", "In r²SCAN+rVV10, a gap as narrow as this crystal's is often half the real one, or less."]}, "run_times": {"this_property": ["Our DFT code, r²SCAN+rVV10 single point with density of states (22 atoms, 36 k-points, 288-point k-mesh for the density of states, spin-polarised): 15 min on 16 vCPUs (Intel Xeon)."]}}